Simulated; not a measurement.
{"formula": "Cs3Tl2Cl9", "space_group": "R-3c", "property": "surface energy and band edges", "of": {"face": "(0 1 -1 2)", "termination": "half a plane of CsCl, with 2 Cl at 1.09 Å beneath it as cut"}, "method": {"name": "r²SCAN+rVV10 on a slab, with HSE06 for the band edges that are marked so", "program": "dft", "known_error": "In our tests on ten faces, ionisation energies were on average 0.4 eV off in HSE06 and 0.8 in r²SCAN, and up to 1.1 and 1.7 too low (MgO), and seven faces' affinities 0.3 and 0.4 eV off on average, and up to 0.9 and 1.2; the surface energy is untested."}, "notes": ["The band edges are the crystal's own, and leave out the face's states in the gap.", "The cut leaves half of one plane on each side, and a face that ends in a whole plane can have very different values.", "The cut breaks 16.5 Cs–Cl (3.61 to 3.74 Å) and 4.9 Tl–Cl (2.74 Å) bonds per nm², for the two new faces together.", "The slab is bare and stoichiometric. A learned potential (PET-OMat) chose its cut and starting positions, from which r²SCAN+rVV10 relaxed it, with its middle held. A reconstruction may have been missed.", "The remaining notes are on the crystal's structure and ground state.", "The gap of a halide in r²SCAN+rVV10 is typically 25 to 35% too narrow, by our tests."], "caution": "Some of these results are doubtful; see the notes after them.", "values": {"surface_energy_J_per_m2": 0.29, "ionisation_energy_eV": 7.31, "electron_affinity_eV": 4.74, "ionisation_energy_hse06_eV": 7.85, "electron_affinity_hse06_eV": 4.47, "gap_at_face_eV": 2.19, "filled_surface_states_above_valence_top_eV": 0.38, "tensile_surface_stress_averaged_over_directions_N_per_m": 0.2, "outer_atoms_move_out_from_slab_middle_A": {"Cl": -0.03, "Cs": -0.25}}, "structure": {"cell": {"a": 12.75, "c": 18.102}, "sites": [["Cs", "18e", 0.3384, 0, 0.25], ["Tl", "12c", 0, 0, 0.1474], ["Cl", "18e", 0.8422, 0, 0.25], ["Cl", "36f", 0.0036, 0.1783, 0.4134]], "relaxed_in": "r²SCAN+rVV10", "starting_structure": "a measured one from the Crystallography Open Database", "slab": {"atoms": 84, "thickness_A": 21.0, "surface_cell": {"a": 9.52, "b": 12.75, "gamma": 90.0}}}, "ground_state": {"method": "r²SCAN+rVV10", "program": "dft", "energy_above_hull_meV_per_atom": 0, "magnetic_order": "none"}, "notes_on_the_results": {"notes": ["Relaxing moves Cl atoms by up to 1.3 Å, so the values are of a face that has rearranged, and may no longer end as it was cut.", "The values leave out spin–orbit coupling, which takes the crystal's gap from 2.57 to 2.58 eV, and can move both band edges.", "Another cut of this face gives 0.19 J/m²."]}, "run_times": {"this_property": ["The learned potential PET-OMat, first guess at the structure, which DFT may not use (28 atoms): 10 s on 4 vCPUs (AMD EPYC).", "The learned potential PET-OMat, screening and relaxations of candidate slabs, 3 runs (at most 128 atoms): from 96 s (1 face) to 9.4 min (13 faces) on 16 vCPUs, summing to 13 min.", "r²SCAN+rVV10 relaxation in a fixed cell, 8 runs (4 k-points, cell with vacuum): from 46 s (56 atoms, 5 steps) to 2.1 min (56 atoms, 9 steps) on 16 vCPUs (Intel Xeon), summing to 11 min.", "r²SCAN+rVV10 single point, 13 runs: from 13 s (28 atoms, 3×3×3 k-mesh) to 2.5 min (84 atoms, 6 k-points, cell with vacuum) on 16 vCPUs, summing to 11 min.", "r²SCAN+rVV10 single point, 2 runs (28 atoms, 24 k-points): 42 s each on 4 vCPUs (Intel Xeon).", "r²SCAN+rVV10 single point with band energies, 5 runs: from 10 s (28 atoms, 3×3×3 k-mesh, bands at 1 k-point) to 3.5 min (84 atoms, 6 k-points, bands at 14 k-points, cell with vacuum) on 16 vCPUs, summing to 8.2 min.", "HSE06 single point with band energies (28 atoms, 3×3×3 k-mesh, bands at 2 k-points): 59 s on 32 vCPUs (Intel Xeon).", "HSE06 single point, 4 runs (56 atoms, cell with vacuum): from 2.0 min (2 k-points) to 3.4 min (4 k-points) on 16 vCPUs (Intel Xeon), summing to 11 min.", "Together these used 15 vCPU-hours.", "These runs were for 4 cuts of its faces together."]}}